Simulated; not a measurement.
{"formula": "Na2Mn2SnS6", "space_group": "C2/m", "property": "magnetocrystalline anisotropy and orbital moments", "method": {"name": "r²SCAN with spin–orbit coupling, in the projected form, by second variation", "program": "dft", "known_error": "Our tests hardly cover such a crystal, and so don't give its error. r²SCAN has no unique form for spins that can tilt. On 60 random magnets with small cells, in the DFT code but with older PAW data and coarser k-meshes, the spin–orbit part in its multicollinear form, which we trust less, differed from the projected form's by a median of 21%, and had the other sign for 6. In the projected form, second variation came within 10% of self-consistent runs for 56 of the 58 of those that had both."}, "notes": ["None of the insulators with first-row d³ or high-spin d⁵ ions that we set against measurement had a measured anisotropy over 0.3 meV per magnetic atom. Where the calculated one was larger, PBE and r²SCAN have differed by as much as a factor of two or three.", "The anisotropy is for 0 K, and includes the dipolar energy. We haven't tested the orbital moments against measurements.", "An element's sites are numbered as they come in the structure.", "The remaining notes are on the crystal's structure and ground state.", "r²SCAN can choose the wrong magnetic order, or give one to a crystal that really has none."], "caution": "Some of these results are doubtful; see the notes after them.", "values": {"anisotropy_constant_MJ_per_m3": 0.61, "anisotropy_energy_meV_per_magnetic_atom": 0.45, "easy_axis": "[1 0 −0.91]", "hard_axis": "b", "direction_is_clear_of_the_known_error": null, "orbital_moments_μB": {"spins along [1 0 −0.91]": {"Mn": -0.005}, "spins along [1 0 0.93]": {"Mn": 0.005}}}, "structure": {"cell": {"a": 6.578, "b": 10.52, "c": 7.125, "beta": 108.86}, "sites": [["Na", "4g", 0, 0.1719, 0], ["Mn", "4h", 0, 0.3347, 0.5], ["Sn", "2c", 0, 0, 0.5], ["S", "4i", 0.2828, 0, 0.3049], ["S", "8j", 0.2127, 0.1767, 0.7089]], "relaxed_in": "r²SCAN", "starting_structure": "a calculated one from the Alexandria database"}, "ground_state": {"method": "r²SCAN", "program": "dft", "energy_above_hull_meV_per_atom": 12, "magnetic_order": "antiferromagnetic"}, "notes_on_the_results": {"notes": ["In the calculated order, spins are opposed in all of the Mn–Mn pairs at 3.48 Å and in all at 3.74 Å. The real crystal's pattern can be another.", "These values may be far off, even in sign, since it is an insulator whose Mn has 4 of one spin's d orbitals, and none of the other's, over 80% full.", "Spin–orbit coupling is added to the collinear state by second variation. In r²SCAN the spin moments within atomic spheres are Mn ±3.65, S2 ±0.07 μB. Without spin–orbit coupling, and on a rough k-mesh, the gap is about 1.1 eV.", "The easiest direction comes out as [1 0 −0.91]. Spins along [1 0 0.93] cost 0.45 meV per magnetic atom more, and along b, the hardest, 0.48. The barrier between the first two is K = 0.61 MJ/m³.", "In meV per magnetic atom, the energy along [1 0 0.93] less that along [1 0 −0.91] is made of +0.45 from spin–orbit coupling in second variation and +0.00 from the dipolar fields between the atoms (without a sample's shape). Half the change in each element's spin–orbit energy is Na +0.00, Mn +0.47, Sn +0.00, S −0.02. That splits what two elements cause together equally between them, and would add up to the first part if second order were exact.", "Orbital moments are means over a site's atoms, projected on orthogonalised (Löwdin) atomic orbitals, in second variation, and positive where parallel to the atom's spin.", "The dipolar part is summed over the spin density of the run without spin–orbit coupling. It leaves out each atom's field on itself, taking an atom to be all the points that lie nearest to it.", "In its projected form, r²SCAN sees the spin density only along the direction that is being tested, so a tilt of the spins away from that direction has no exchange field.", "The finest k-mesh has 240 points, with a smearing of 0.05 eV. The directions are compared by their free energies at that smearing. The PAW data and the cutoff, of 528 eV, are the defaults of the DFT code.", "The remaining notes are on the crystal's structure and ground state.", "Without a U, the gap in r²SCAN of a compound with moments on an open d shell can be several times too narrow."]}, "run_times": {"this_property": ["r²SCAN single point (22 atoms, 30 k-points, spin-polarised): 21 s on 8 vCPUs (Intel Xeon).", "NumPy and SciPy, dipolar sum over the spin density: 14 s on 8 vCPUs (Intel Xeon).", "r²SCAN single point with force-theorem magnetic anisotropy, continued from the converged state, 2 runs (22 atoms, 30 k-points, spin-polarised): 99 s and 4.9 min (240-point k-mesh for the non-self-consistent bands) on 8 vCPUs (Intel Xeon).", "Together these used 57 vCPU-minutes."]}}